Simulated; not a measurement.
{"formula": "CaMnSi", "space_group": "P4/nmm", "property": "core-level binding energy in X-ray photoemission", "of": {"line": "Si 2p3/2"}, "method": {"name": "HSE06 without the valence electrons' spin–orbit coupling, with a core electron taken out of one atom in a supercell of 96 atoms, and the valence electrons relaxed (ΔSCF)", "program": "dft", "known_error": "In our tests without moments, this calculation in HSE06 missed 25 measured lines of B to Ti by 0.45 eV on average, mostly on the low side."}, "notes": ["The spins were started in the crystal's antiferromagnetic order.", "Counted from the valence band's top, an energy tells as much of that top as of the atom's charge, and a spectrum that is counted from the Fermi level would lie higher.", "The energies are the calculation's own, with no measured line to set their scale. In the supercell, the DFT code's search for a lower state of the electrons was off. Satellites, vibrations and surfaces are left out.", "The remaining notes are on the crystal's structure and ground state.", "r²SCAN can choose the wrong magnetic order, or give one to a crystal that really has none."], "caution": "Some of these results are doubtful; see the notes after them.", "structure": {"origin_choice": 2, "cell": {"a": 4.197, "c": 7.06}, "sites": [["Ca", "2c", 0.25, 0.25, 0.3326], ["Mn", "2a", 0.75, 0.25, 0], ["Si", "2c", 0.25, 0.25, 0.7908]], "relaxed_in": "r²SCAN", "starting_structure": "a measured one from the Crystallography Open Database"}, "values": {"binding_energy_from_the_valence_band_top_eV": null, "counted_from": "the valence band's top"}, "ground_state": {"method": "r²SCAN", "program": "dft", "energy_above_hull_meV_per_atom": 0, "magnetic_order": "antiferromagnetic"}, "notes_on_the_results": {"notes": ["The hole leaves the supercell charged, and the permittivity with which that is corrected for couldn't be calculated. So the energies are too low, by up to about 1.5 eV in a supercell of the usual size, and aren't counted as this crystal's values. The range over the sites needs no such correction.", "These are the figures that aren't counted. Si 100.96 eV. The same calculation in plain r²SCAN gives 102.06 eV. Part of that difference is the core's own, and alike in all of the element's crystals.", "The remaining notes are on the crystal's structure and ground state.", "Calculated moments can open a gap as narrow as this crystal's in one that is really a metal, as r²SCAN's do in TaSe₂, though a real gap may also be wider."]}, "run_times": {"this_property": ["HSE06 single point (12 atoms, 32 k-points, spin-polarised): 26 s on 16 vCPUs (Intel Xeon).", "PBEsol+U DFPT permittivity and Born charges with their ground state (12 atoms, 144 k-points, 1,296-point k-mesh for the density and further k-points of its own for the field's response, spin-polarised): 4.8 min on 32 vCPUs (Intel Xeon).", "HSE06 ΔSCF core-level binding energy from a ground state and a core-hole run (96 atoms, 4 k-points, spin-polarised): 92 min on 32 vCPUs (AMD EPYC).", "r²SCAN single point (12 atoms, 32 k-points, spin-polarised): 7 s on 4 vCPUs (Intel Xeon).", "r²SCAN ΔSCF core-level binding energy from a ground state and a core-hole run (96 atoms, 4 k-points, spin-polarised): 4.6 min on 16 vCPUs (AMD EPYC).", "Together these used 53 vCPU-hours."]}}